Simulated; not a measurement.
{"formula": "MoN2", "space_group": "P-6m2", "property": "piezoelectric response", "method": {"name": "r²SCAN, from the Berry phases and stresses of strained cells, the Born charges and the vibrations at Γ, at 0 K", "program": "dft", "known_error": "In our tests of r²SCAN on three crystals like wurtzite, d₃₃ was 2 to 20% from the measured one, and a soft crystal's coefficients, or those whose electrons' and atoms' parts largely cancel, can be much further off."}, "notes": ["The coefficients are the independent ones of one domain, in Voigt's notation, with x along a and y in the plane of a and b. e is for a held strain, and d for a free crystal."], "caution": "The crystal's structure or ground state is in some doubt; see the notes after the results.", "structure": {"cell": {"a": 2.906, "c": 3.876}, "sites": [["Mo", "1a", 0, 0, 0], ["N", "2h", "1/3", "2/3", 0.3205]], "relaxed_in": "r²SCAN", "starting_structure": "a calculated one from the Open Quantum Materials Database"}, "values": {"largest_longitudinal_e_C_per_m2": 0.91, "largest_longitudinal_d_pC_per_N": 2.5, "largest_shear_d_pC_per_N": 5.0, "size_of_hydrostatic_d_pC_per_N": 0.0, "largest_longitudinal_g_mV_m_per_N": 17.3, "largest_thickness_coupling_k2_percent": 1.1, "largest_shear_thickness_coupling_k2_percent": 3.2, "largest_clamped_film_e31f_C_per_m2": 1.22, "largest_harvesting_figure_GPa": 10.5, "e_C_per_m2": {"e22": -0.91}, "d_pC_per_N": {"d22": -2.5}, "elastic_constants_GPa": {"C11": 552, "C12": 188, "C13": 191, "C33": 1008, "C44": 213}}, "ground_state": {"method": "r²SCAN", "program": "dft", "energy_above_hull_meV_per_atom": 41, "magnetic_order": "none"}, "notes_on_the_results": {"notes": ["The longitudinal e is largest in size along the lattice's [1 −1 0], at −0.91 C/m². Of that, −0.92 comes from the electrons with the atoms held, and +0.01 from the atoms' shifts.", "A plate's most nearly longitudinal thickness vibration has a coupling k² of up to 1.1%, with the plate's normal along the lattice's [1 −1 0]. Along it, the static permittivity with the cell held is 15.8, and the stiffness against stretching is 552 GPa. A shear thickness vibration's k² is up to 3.2%, with the normal along a. Its motion is along (x, y, z) = (0.00, 1.00, 0.00), with an e of 0.91 C/m² in size and a stiffness at zero field of 182 GPa. The static permittivity along that normal is 15.8.", "In a film that its substrate holds in the plane, the transverse coefficient e₃₁,f, which is the charge on its faces for a stretch in the plane, is up to 1.22 C/m² in size, with the film's normal along the lattice's [1 −1 0]. With that normal, e₃₁,f is +1.22 C/m² for a stretch along (x, y, z) = (0.50, 0.87, 0.00), against +0.32 for one across that. Of the +1.22, +1.23 comes from the electrons with the atoms held, and −0.01 from the atoms' shifts. The harvesting figure e₃₁,f²/ε is up to 10.5 GPa, with the normal along the lattice's [1 −1 0], where the film's relative permittivity is 16.0.", "In size, the largest longitudinal d is 2.5 pC/N, along the lattice's [1 −1 0]. The largest voltage coefficient g of a plate with electrodes on its faces, which is d over the free crystal's permittivity, both along its normal, is 17.3 mV m/N, along the lattice's [1 −1 0]. The largest shear coefficient of any cut is 5.0 pC/N in size, with the field along a, and the shear in a plane that contains the field. The crystal isn't polar, so an equal pressure on all sides gives no polarisation.", "The remaining notes are on the crystal's structure and ground state.", "Another structure of this formula, one built by analogy in space group P6_3/mmc, lies 10 meV per atom below the crystal.", "At its size, the gap in r²SCAN is typically 20 to 40% too narrow, by our tests, and can be under half the real one."]}, "run_times": {"this_property": ["r²SCAN DFPT Γ-point phonons, permittivity and Born charges with their ground state (3 atoms, 968 k-points, further k-points of its own for the field's response): 10 s on 4 vCPUs (Intel Xeon 6975P-C).", "r²SCAN single point with Berry-phase polarisation, 5 runs (3 atoms, 1,296 k-points): 5 to 14 s each on 4 vCPUs (AMD EPYC), summing to 43 s.", "Together these used 3.5 vCPU-minutes."]}}